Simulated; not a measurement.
{"formula": "CaGa2O4", "space_group": "P2_1/c", "property": "electric field gradients and quadrupole couplings", "method": {"name": "r²SCAN", "program": "dft", "known_error": "In our tests on 74 crystals, 83 quadrupole couplings of various elements lay typically 10% from the measured ones, and within 25% four times in five, though small ones can be far off."}, "notes": ["The gradients are for atoms at rest. Vzz is the tensor's principal value of largest size. A coupling is the size of eQVzz/h, for the isotope's tabulated quadrupole moment Q (Stone, IAEA, INDC(NDS)-0833, 2021). A site's number counts its element's sites in the structure's order.", "The remaining notes are on the crystal's structure and ground state.", "The gap in r²SCAN is typically 20 to 30% too narrow, by our tests."], "caution": "Some of these results are doubtful; see the notes after them.", "values": {"sites": {"Ca1": {"Vzz_1e21_V_per_m2": 3.62, "asymmetry": 0.36, "isotope": "43Ca", "quadrupole_coupling_size_MHz": 3.57, "highest_NQR_line_MHz": 0.756}, "Ca2": {"Vzz_1e21_V_per_m2": 2.33, "asymmetry": 0.5, "isotope": "43Ca", "quadrupole_coupling_size_MHz": 2.3, "highest_NQR_line_MHz": 0.48}, "Ga1": {"Vzz_1e21_V_per_m2": 3.48, "asymmetry": 0.83, "Vzz_axis": "at 68° to its shortest bond (to O)", "isotope": "69Ga", "quadrupole_coupling_size_MHz": 14.4, "highest_NQR_line_MHz": 7.97}, "Ga2": {"Vzz_1e21_V_per_m2": -3.99, "asymmetry": 0.22, "Vzz_axis": "at 20° to its shortest bond (to O)", "isotope": "69Ga", "quadrupole_coupling_size_MHz": 16.5, "highest_NQR_line_MHz": 8.32}, "Ga3": {"Vzz_1e21_V_per_m2": -4.22, "asymmetry": 0.76, "Vzz_axis": "at 17° to its shortest bond (to O)", "isotope": "69Ga", "quadrupole_coupling_size_MHz": 17.5, "highest_NQR_line_MHz": 9.54}, "Ga4": {"Vzz_1e21_V_per_m2": 5.09, "asymmetry": 0.23, "Vzz_axis": "at 59° to its shortest bond (to O)", "isotope": "69Ga", "quadrupole_coupling_size_MHz": 21.0, "highest_NQR_line_MHz": 10.6}, "O1": {"Vzz_1e21_V_per_m2": 6.0, "asymmetry": 0.48, "isotope": "17O", "quadrupole_coupling_size_MHz": 3.71, "highest_NQR_line_MHz": 1.07}, "O2": {"Vzz_1e21_V_per_m2": -6.58, "asymmetry": 0.98, "isotope": "17O", "quadrupole_coupling_size_MHz": 4.07, "highest_NQR_line_MHz": 1.08}, "O3": {"Vzz_1e21_V_per_m2": 5.96, "asymmetry": 0.98, "isotope": "17O", "quadrupole_coupling_size_MHz": 3.69, "highest_NQR_line_MHz": 0.979}, "O4": {"Vzz_1e21_V_per_m2": -6.11, "asymmetry": 0.99, "isotope": "17O", "quadrupole_coupling_size_MHz": 3.78, "highest_NQR_line_MHz": 1.0}, "O5": {"Vzz_1e21_V_per_m2": 7.11, "asymmetry": 0.9, "isotope": "17O", "quadrupole_coupling_size_MHz": 4.4, "highest_NQR_line_MHz": 1.18}, "O6": {"Vzz_1e21_V_per_m2": 5.61, "asymmetry": 0.97, "isotope": "17O", "quadrupole_coupling_size_MHz": 3.47, "highest_NQR_line_MHz": 0.923}, "O7": {"Vzz_1e21_V_per_m2": 6.83, "asymmetry": 0.66, "isotope": "17O", "quadrupole_coupling_size_MHz": 4.23, "highest_NQR_line_MHz": 1.18}, "O8": {"Vzz_1e21_V_per_m2": 6.77, "asymmetry": 0.62, "isotope": "17O", "quadrupole_coupling_size_MHz": 4.19, "highest_NQR_line_MHz": 1.18}}}, "structure": {"cell": {"a": 7.967, "b": 8.807, "c": 10.588, "beta": 94.86}, "sites": [["Ca", "4e", -0.0009, 0.2127, 0.1297], ["Ca", "4e", 0.4615, 0.236, 0.1468], ["Ga", "4e", 0.1749, 0.554, 0.1392], ["Ga", "4e", 0.2356, 0.059, 0.3698], ["Ga", "4e", 0.2898, 0.6096, 0.6177], ["Ga", "4e", 0.3011, 0.0951, 0.8907], ["O", "4e", 0.029, 0.5285, 0.825], ["O", "4e", 0.1362, 0.7426, 0.0702], ["O", "4e", 0.2085, 0.0703, 0.044], ["O", "4e", 0.2317, 0.2454, 0.2856], ["O", "4e", 0.2753, 0.0848, 0.5411], ["O", "4e", 0.2752, 0.587, 0.303], ["O", "4e", 0.3723, 0.5633, 0.7819], ["O", "4e", 0.4871, 0.6639, 0.5525]], "relaxed_in": "r²SCAN", "starting_structure": "a measured one from the Crystallography Open Database"}, "ground_state": {"method": "r²SCAN", "program": "dft", "energy_above_hull_meV_per_atom": 1, "magnetic_order": "none"}, "notes_on_the_results": {"notes": ["By Löwdin's projections, Ga2's p orbital along the axis of Vzz holds 0.44 electrons, and the two across it 0.42 each on average; Ga3's p orbital along the axis of Vzz holds 0.45 electrons, and the two across it 0.42 each on average; Ga4's p orbital along the axis of Vzz holds 0.41 electrons, and the two across it 0.44 each on average. These counts move charge from anions to cations, so they compare only between sites with like neighbours, and to about 0.03 electron. In our tests an imbalance of under 0.2 electron followed the gradient poorly.", "Where the asymmetry is near 1, Vzz's sign and axis say little."]}, "run_times": {"this_property": ["r²SCAN single point with electric field gradients (56 atoms, 60 k-points): 34 s on 16 vCPUs (AMD EPYC).", "r²SCAN single point (56 atoms, 60 k-points): 37 s on 16 vCPUs (AMD EPYC).", "Together these used 19 vCPU-minutes."]}}